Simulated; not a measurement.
{"formula": "Y4RhBi", "space_group": "P2_1/m", "property": "plasma frequency and Fermi velocity", "method": {"name": "r²SCAN", "program": "The DFT code and BoltzTraP2 26.3.1", "known_error": "In our tests on 28 metals, its plasma frequencies missed the measured ones by 13% in the median and were mostly too high, most of all in the magnets Fe and FeSn, at 1.7 and 2.6 times the measured."}, "notes": ["BoltzTraP2 interpolated the bands from 1295 irreducible k-points. The sums over the Fermi surface are at 300 K, without spin–orbit coupling. The plasma frequency is Drude's, unscreened. All electrons are taken to have one mean free path λ, which isn't calculated. Correlations that make electrons heavier are left out.", "These are the figures of the magnetic order that is given, and can change much with that order."], "caution": "The crystal's structure or ground state is in some doubt; see the notes after the results.", "values": {"plasma_frequency_eV": 1.82, "rms_fermi_velocity_1e5_m_per_s": 2.24, "resistivity_times_mean_free_path_1e-16_ohm_m2": 37.0, "lowest_plasma_frequency_eV": 1.75, "highest_plasma_frequency_eV": 1.86, "resistivity_times_mean_free_path_along_best_axis_1e-16_ohm_m2": 33.6, "resistivity_times_mean_free_path_along_worst_axis_1e-16_ohm_m2": 42.2, "spin_polarisation_of_current_percent": -1}, "structure": {"cell": {"a": 6.225, "b": 6.671, "c": 8.667, "beta": 109.69}, "sites": [["Y", "2e", 0.0631, 0.25, 0.411], ["Y", "2e", 0.0998, 0.25, 0.8747], ["Y", "4f", 0.4906, 0.501, 0.296], ["Rh", "2e", 0.7631, 0.25, 0.5691], ["Bi", "2e", 0.7084, 0.25, 0.0471]], "relaxed_in": "r²SCAN", "starting_structure": "a calculated one from the Alexandria database"}, "ground_state": {"method": "r²SCAN", "program": "dft", "energy_above_hull_meV_per_atom": 63, "magnetic_order": "ferromagnetic"}, "notes_on_the_results": {"notes": ["The plasma frequency is 1.86 eV at 2° from a, 1.84 along b and 1.75 at 2° from the normal to the ab plane, with a root mean square of 1.82.", "The resistivity times λ is 33.6 × 10⁻¹⁶ Ω m² along b, 36.1 at 3° from a and 42.2 at 3° from the normal to the ab plane, with a harmonic mean of 37.0.", "The mean plasma frequency is 1.28 eV for the majority spin and 1.29 eV for the minority spin, which add in squares. In these sums the two spins have 0.32 and 0.39 states per eV and atom, with root-mean-square velocities of 2.34 and 2.16 × 10⁵ m/s. With one relaxation time, the current's spin polarisation is 1%, in favour of the minority spin.", "The remaining notes are on the crystal's structure and ground state.", "DFT often gives a metal weak moments that the real one lacks, so this one's may not be real."]}, "run_times": {"this_property": ["r²SCAN single point with band energies, 8 runs (12 atoms, 270 k-points, spin-polarised): from 63 s (bands at 180 k-points) to 2.1 min (bands at 320 k-points) on 16 vCPUs (AMD EPYC), summing to 12 min.", "BoltzTraP2, band interpolation and Boltzmann transport, 4 runs (12 atoms, 15 bands): from 4 s (70 irreducible k-points) to 10 s (1,295 irreducible k-points) on 4 vCPUs (AMD EPYC), summing to 23 s.", "Together these used 3.1 vCPU-hours."]}}